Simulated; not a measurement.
{"formula": "ScPdAs", "space_group": "P6_3mc", "property": "relaxed structure and formation energy", "method": {"name": "r²SCAN", "program": "dft", "known_error": "On compounds other than oxides and halides in our tests, it missed measured formation enthalpies by 0.06 eV per atom and volumes by 1.6% on average. Its competing phases and elements may have used any of our builds. Put on one zero, their energies agreed within 0.13 meV per atom in nine of ten, but about one magnetic run in fifty ended in another state."}, "notes": ["A learned potential took the relaxation's first steps, and DFT finished it. No distortion of lower symmetry was looked for, except any that an order of spins or orbitals brings, so the crystal may be unstable against one.", "The hull is built from a list of measured and predicted phases of these elements, in the same method. Most of those were relaxed by a learned potential and then loosely by DFT, which in a few left the potential's cell as it was.", "In our tests the cohesive energies of 22 transition metals missed by 0.4 eV per atom on average, and a compound carries its elements' errors in proportion.", "The formation energy is relative to hcp Sc (ferromagnetic in r²SCAN, unlike the real metal; the moments lower that metal by about 40 meV per Sc atom), fcc Pd (ferromagnetic in r²SCAN, unlike the real metal; the moments lower that metal by about 10 meV per Pd atom) and black As (not its usual form)."], "caution": "Some of these results are doubtful; see the notes after them.", "structure": {"cell": {"a": 4.222, "c": 6.891}, "sites": [["Sc", "2a", 0, 0, 0], ["Pd", "2b", "1/3", "2/3", 0.1886], ["As", "2b", "1/3", "2/3", 0.8007]], "relaxed_in": "r²SCAN", "before_relaxation": {"source": "a calculated one, made by putting other elements into a structure from the Materials Project or the Crystallography Open Database and relaxing it with the learned potential PET-OMat", "space_group": "P6_3mc", "cell": {"a": 4.259, "c": 6.886}, "sites": [["Sc", "2a", 0, 0, 0], ["Pd", "2b", "1/3", "2/3", 0.1885], ["As", "2b", "1/3", "2/3", 0.799]]}}, "values": {"formation_energy_eV_per_atom": -1.136, "energy_above_hull_meV_per_atom": 77, "cohesive_energy_eV_per_atom": 4.8, "band_gap_eV": 0.0, "states_at_fermi_level_per_eV_per_atom": 0.03, "unenhanced_sommerfeld_coefficient_mJ_per_K2_per_mol_of_atoms": 0.07, "density_g_per_cm3": 7.07, "volume_Å3_per_atom": 17.73, "magnetic_order": "none", "dimensions_of_bonding": 3, "is_polar": true, "nearest_neighbours_Å": {"Pd–As": 2.56, "Sc–Pd": 2.76}, "neighbours": {"Sc": "6 Pd (3 at 2.76 and 3 at 3.25 Å), 6 As (3 at 2.80 and 3 at 3.20 Å) and 2 Sc at 3.45 Å [ScAs₆ octahedron, uneven bonds, angles 83 to 98°]", "Pd": "4 As (3 at 2.56 and 1 at 2.67 Å) and 6 Sc (3 at 2.76 and 3 at 3.25 Å) [PdAs₄ tetrahedron]", "As": "4 Pd (3 at 2.56 and 1 at 2.67 Å) and 6 Sc (3 at 2.80 and 3 at 3.20 Å)"}, "lowest_mixture_of_other_formulas": [{"formula": "ScAs", "space_group": "Fm-3m", "share_of_atoms": 0.533, "formation_energy_eV_per_atom": -1.593, "structure_is_from": "the Materials Project"}, {"formula": "ScPd5As", "space_group": "P4/mmm", "share_of_atoms": 0.467, "formation_energy_eV_per_atom": -0.733, "structure_is_from": "Alexandria"}], "energy_above_that_mixture_meV_per_atom": 56}, "notes_on_the_results": {"notes": ["The states at the Fermi level are averaged over about 0.1 eV. Its bands overlap so little that this average may be what gives it most of them, so they and the Sommerfeld coefficient are only rough.", "Through its 6 As, Sc shares faces with 2 Sc and 3 Pd, edges with 6 Sc and 3 Pd, and corners with 12 Sc (Sc–As–Sc 131°) and 9 Pd. Through its 4 As, Pd shares faces with 3 Sc, edges with 3 Sc, and corners with 9 Sc and 12 Pd (Pd–As–Pd 108 to 111°).", "The crystal lies 77 meV per atom above another structure of this formula, one from OQMD in space group Pnma. That structure has a formation energy of −1.212 eV per atom and 17.1 Å³ per atom, and is listed with 12 atoms in its primitive cell. On its own mesh of k-points, that structure's gap is zero in r²SCAN.", "No lower state came from starting with parallel spins.", "It has no gap, as the valence and conduction bands overlap, by at least 0.06 eV.", "Its bands, in r²SCAN, touch or overlap only slightly, and that functional can close a real gap."]}, "run_times": {"relaxation_and_ground_state": ["r²SCAN single point, 5 runs (6 atoms): from 5 s (405 k-points, light settings) to 20 s (1,008 k-points) on 4 vCPUs (Intel Xeon), summing to 54 s.", "r²SCAN relaxation (6 atoms, 486 k-points, 7 steps): 21 s on 4 vCPUs (AMD EPYC).", "r²SCAN single point with band energies, 4 runs (6 atoms, 600 k-points): from 10 s (bands at 9 k-points) to 20 s (bands at 188 k-points) on 4 vCPUs, summing to 65 s.", "Together these used 9.3 vCPU-minutes."]}}